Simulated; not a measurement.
{"material": "amorphous Hf₅₈La₂₁Ti₂₁ oxide", "nominal_atomic_percent": {"Hf": 20.03, "La": 7.25, "O": 65.46, "Ti": 7.25}, "how_its_cells_were_made": "The learned potential PET-MAD-S 1.6 cooled 6 melts of about 100 atoms (starting temperature 4100 to 4400 K) at 91 to 97 K/ps, with its pressure corrected to DFT's, to 45% of their starting temperature, and then to 300 K in a few ps. VASP, in r²SCAN+rVV10 without spin, then relaxed each glass's atoms and volume at 0 K. Springs kept the hot anions from pairing. So fast a quench leaves more disorder than a real glass has, and the composition may really crystallise or unmix.", "cell": "Number 1 of 6. One cell's values scatter about the glass's.", "atoms_in_the_cell": {"Hf": 20, "La": 8, "O": 66, "Ti": 7}, "structure": {"method": "A learned potential's quench, last relaxed in r²SCAN+rVV10 by our DFT code.", "cubic_cell_side_angstrom": 10.866, "positions_angstrom": {"Hf": [[2.05, 10.3, 9.45], [8.36, 0.15, 4.17], [2.12, 7.66, 1.73], [6.7, 6.51, 6.68], [10.33, 5.85, 7.38], [9.54, 7.92, 1.66], [1.63, 7.08, 9.41], [0.39, 2.59, 4.3], [3.96, 4.84, 4.16], [6.17, 3.05, 5.65], [5.39, 3.51, 9.2], [0.43, 4.79, 0.89], [3.33, 5.14, 7.39], [7.61, 10.27, 0.56], [4.4, 10.42, 0.71], [3.82, 4.92, 0.9], [0.51, 10.5, 6.63], [8.69, 3.04, 0.06], [3.21, 1.8, 6.51], [8.82, 2.88, 7.2]], "La": [[10.79, 0.48, 1.41], [1.41, 2.85, 9.28], [5.19, 7.51, 9.7], [5.86, 0.06, 8.14], [5.83, 7.83, 2.87], [6.09, 2.31, 2.33], [8.38, 5.05, 3.9], [3.38, 8.39, 6.3]], "O": [[2.23, 3.56, 0.57], [6.05, 9.02, 0.75], [4.78, 1.62, 4.9], [1.71, 7.33, 3.89], [9.88, 3.16, 5.52], [4.17, 0.89, 2.17], [6.02, 0.62, 0.04], [10.61, 4.38, 2.99], [7.64, 3.89, 1.65], [2.14, 3.45, 7.26], [9.83, 9.53, 7.86], [3.39, 7.07, 8.37], [3.67, 8.91, 1.82], [1.91, 4.32, 4.57], [10.65, 2.82, 0.37], [7.81, 10.09, 9.3], [3.06, 6.69, 0.12], [1.54, 9.07, 7.95], [1.92, 5.55, 2.14], [7.53, 2.08, 4.51], [0.12, 0.36, 9.8], [1.64, 8.77, 10.68], [9.35, 5.05, 0.23], [1.51, 9.43, 5.3], [8.46, 1.21, 1.0], [6.97, 6.81, 4.76], [4.22, 3.68, 6.03], [6.51, 10.79, 3.21], [4.75, 9.06, 4.5], [7.27, 4.11, 9.85], [7.67, 4.49, 6.23], [3.63, 4.49, 9.34], [1.88, 0.77, 7.87], [1.47, 1.84, 2.61], [1.02, 5.21, 9.87], [6.99, 10.6, 5.78], [3.83, 3.51, 2.57], [4.19, 10.7, 6.51], [7.64, 7.07, 9.92], [6.77, 2.36, 7.49], [5.53, 5.24, 7.88], [2.55, 0.78, 0.17], [9.3, 9.08, 10.86], [5.87, 8.15, 7.49], [10.48, 5.76, 5.41], [9.99, 7.31, 3.57], [4.07, 6.2, 5.7], [4.26, 6.16, 2.66], [10.01, 4.09, 8.19], [4.34, 1.97, 8.3], [9.92, 9.89, 5.05], [7.92, 6.73, 1.85], [4.06, 9.85, 9.58], [9.94, 1.27, 3.5], [5.67, 5.79, 0.41], [1.44, 1.32, 5.45], [9.86, 1.05, 7.16], [1.43, 6.15, 7.39], [8.55, 7.0, 7.39], [5.93, 4.27, 4.04], [4.92, 3.2, 0.29], [10.43, 7.23, 9.01], [0.57, 9.19, 2.38], [8.68, 9.72, 2.41], [0.24, 6.91, 0.96], [8.69, 1.91, 9.18]], "Ti": [[7.53, 5.64, 0.26], [5.42, 10.69, 4.83], [0.24, 8.71, 4.12], [2.89, 2.12, 1.62], [8.92, 8.19, 8.92], [0.81, 5.66, 3.98], [9.43, 0.24, 8.84]]}}, "density": {"method": "The volume that VASP's r²SCAN+rVV10 gave after the learned potential's quench.", "known_error": "It was 4% from the measured density (root mean square) in 45 oxide glasses and dense films.", "g_per_cm3": 7.86}, "thermal_conductivity": {"method": "Calculated by the harmonic theory of Allen and Feldman, in r²SCAN+rVV10 without spin, by our plane-wave PAW DFT code. That relaxed the cell's atoms again at its volume, to 0.003 eV/Å, and found its force constants by perturbation theory, at 500 eV and Γ. They were interpolated to 4×4×4 wavevectors, with the long-ranged forces of the Born charges. A mode's diffusivity sums its couplings to the others by the heat flux, and we gave that sum's delta function a Gaussian's standard deviation of 1.1 meV, which is four spacings of the lower half of the modes. The modes have Bose–Einstein statistics, and the structure is frozen at every temperature. Anharmonicity, the long free paths of sound waves, any electrons' heat and a film's interfaces are left out.", "known_error": "It usually reads low, and it failed its check on films. For about 55 bulk oxide glasses at room temperature, it gave a median 0.8 of the measured value, and 0.65 to 1.1 for eight in ten. About a quarter of those were measured as diffusivities, which we multiplied by our own heat capacities. For 19 oxide and nitride films the median was 0.8 too, but that range was 0.5 to 1.6, and it predicted the changes between one laboratory's films no better than assuming none. In–Zn and In–Ga–Zn oxides read 0.45 to 0.75, and no oxide of Hf or Zr could be checked. Other temperatures are nearly unchecked, and the cold values can be much lower still, as Si₃N₄'s was at 100 K.", "at_300_k_w_per_m_k": 0.808, "along_x_y_and_z_at_300_k_w_per_m_k": [0.827, 0.838, 0.76], "by_temperature_w_per_m_k": {"100 K": 0.395, "150 K": 0.547, "200 K": 0.664, "250 K": 0.748, "300 K": 0.808, "400 K": 0.883, "500 K": 0.924, "600 K": 0.949}}, "dielectric_response": {"method": "Perturbation theory in r²SCAN+rVV10 by our DFT code, on a shifted 2×2×2 mesh, with the ions' part from the harmonic modes at Γ. One soft mode can dominate that part in a cell.", "known_error": "These weren't themselves checked against measurements. In 356 oxide cells both constants were a median 2% above those of a method in VASP, whose static constant erred by about 25% against measured oxides. That one was 1.6 to 1.8 times too high for five of nine films with much La or Zr, and only 0.4 to 0.6 of the four highest measured constants, those of Nb₂O₅, SrTa₂O₆, LaLuO₃ and a bismuth borate.", "electronic_dielectric_constant": 4.61, "static_dielectric_constant": 22.9, "mean_born_charges_e": {"Hf": 5.03, "La": 4.32, "O": -2.56, "Ti": 4.82}}, "run_times": ["r²SCAN+rVV10 relaxation, perturbation theory with a field and Allen–Feldman sums in our DFT code (101 atoms): 785 s on 16 vCPUs (AMD EPYC)."]}